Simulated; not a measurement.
{"formula": "Th3N4", "space_group": "R-3m", "property": "relaxed structure and ground state", "method": {"name": "PBEsol", "program": "dft", "in_general": "The crystal is relaxed with density functional theory in a plane-wave PAW code, using PBEsol, a GGA functional, with spin. DFT starts from a learned potential's guess (PET-MAD or PET-OMat) where that lies near the starting structure, and from the starting structure too where the guess goes far. A few collinear magnetic orders are tried wherever a moment survives, and the relaxation keeps the starting symmetry unless such an order lowers it. All this is at 0 K, for perfectly ordered crystals, without zero-point energy, spin–orbit coupling, a Hubbard U or long-range dispersion forces."}, "notes": ["Thorium has no stable isotope, so this crystal is radioactive."], "structure": {"cell": {"a": 3.854, "c": 26.914}, "sites": [["Th", "3a", 0, 0, 0], ["Th", "6c", 0, 0, 0.2223], ["N", "6c", 0, 0, 0.1324], ["N", "6c", 0, 0, 0.377]], "relaxed_in": "PBEsol", "starting_structure": "a measured one from the Crystallography Open Database", "before_relaxation": {"space_group": "R-3m", "cell": {"a": 3.875, "c": 27.39}, "sites": [["Th", "3a", 0, 0, 0], ["Th", "6c", 0, 0, 0.2221], ["N", "6c", 0, 0, 0.132], ["N", "6c", 0, 0, 0.3766]]}}, "values": {"volume_Å3_per_atom": 16.48, "density_g_per_cm3": 10.82, "formation_energy_eV_per_atom": -1.683, "band_gap_eV": 1.31, "least_direct_gap_eV": 1.79, "magnetic_order": "none"}, "measured": ["Measured at an unlisted temperature: a = 3.875 Å and c = 27.390 Å (Bowman and Arnold, Acta Crystallographica B 27, 243, 1971; COD 2107066). The relaxed volume is 2.8% smaller. In the measured cell, the relaxed fractional coordinates put every atom within 0.02 Å of its measured place."], "notes_on_the_results": {"notes": ["Relaxed Th₃N₄: space group R-3m, 7 atoms in the primitive cell, 16.48 Å³ per atom, 10.82 g/cm³", "Neighbours: Th1 has 6 N at 2.52 Å and 12 Th (6 at 3.73 and 6 at 3.85 Å) [ThN₆ octahedron, angles 80 to 100°]. Th2 has 7 N (3 at 2.30, 1 at 2.42 and 3 at 2.87 Å) and 12 Th (6 at 3.73 and 6 at 3.85 Å). N1 has 4 Th (3 at 2.30 and 1 at 2.42 Å). N2 has 6 Th (3 at 2.52 and 3 at 2.87 Å).", "Formation energy: −1.683 eV per atom, from fcc Th (space group Fm-3m) and N₂ molecules.", "Magnetism: no moments survive from a start with parallel spins.", "Band gap (PBEsol): 1.31 eV, indirect, from a point near k = (0.32, 0.34, 1) to the zone-boundary point k = (0, 0.5, 1). The least direct gap is 1.79 eV, at a point near k = (0.29, 0.35, 1). Here k is in the reciprocal axes of the conventional cell."]}, "run_times": {"this_calculation": ["PBEsol single point, 2 runs (7 atoms): 5 s (100 k-points, spin-polarised) and 9 s (432 k-points) on 4 vCPUs (AMD EPYC).", "PBEsol relaxation (7 atoms, 100 k-points, 8 steps): 6 s on 4 vCPUs (AMD EPYC).", "PBEsol single point with band energies, 2 runs (7 atoms, 100 k-points): 5 s (bands at 30 k-points) and 12 s (bands at 81 k-points) on 4 vCPUs (AMD EPYC).", "Together these used 2.5 vCPU-minutes."]}}